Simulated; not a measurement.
{"formula": "Ho2Si4CN6", "space_group": "P2_1/c", "property": "point defect", "of": {"defect": "V on Ho's site", "site": ["Ho", "4e", 0.1552, 0.0877, 0.4175]}, "method": {"name": "HSE06 supercell at one k-point, with the atoms held where r²SCAN left them after a search in PBEsol, and corrected for its size", "program": "VASP 6.6.1, with our DFT code for the band gap and the permittivities, and pydefect 0.10.1 for the correction", "known_error": "Twelve levels of V to Ni in five semiconductors, none an oxide or halide, lay 0.2 eV too near the valence band on average and up to 0.75."}, "notes": ["Only the nearest neighbours are listed, so longer bonds may be left out.", "The remaining notes are on the crystal's structure and ground state.", "Ho is calculated as trivalent, with its 4f electrons held in the core, so their moment and levels are left out. Its PAW file is pslibrary's, regenerated with an added f projector that was set by agreement with VASP.", "The gap in r²SCAN is usually too narrow, but the 4f levels that are left out, above all Pr's and Tb's, can really lie inside a wide gap, and make the real one narrower still."], "caution": "Some of these results are doubtful; see the notes after them.", "structure": {"cell": {"a": 5.901, "b": 9.9, "c": 11.839, "beta": 119.6}, "sites": [["Ho", "4e", 0.1552, 0.0877, 0.4175], ["Ho", "4e", 0.1707, 0.0669, 0.9057], ["Si", "4e", 0.1786, 0.2269, 0.6589], ["Si", "4e", 0.2974, 0.7046, 0.8234], ["Si", "4e", 0.3354, 0.7124, 0.5792], ["Si", "4e", 0.4957, 0.521, 0.2502], ["C", "4e", 0.475, 0.7089, 0.247], ["N", "4e", 0.0056, 0.2099, 0.0014], ["N", "4e", 0.021, 0.2388, 0.2466], ["N", "4e", 0.2023, 0.0532, 0.6362], ["N", "4e", 0.2561, 0.5348, 0.7769], ["N", "4e", 0.4409, 0.5445, 0.6009], ["N", "4e", 0.4598, 0.7126, 0.9902]], "relaxed_in": "r²SCAN", "starting_structure": "a calculated one from the Materials Project"}, "values": {"host_band_gap_eV": 4.42, "stable_charges": [2, 1, 0, -1], "transition_levels": [{"charges": "+2/+1", "above_valence_band_eV": 0.1, "below_conduction_band_eV": 4.32}, {"charges": "+1/0", "above_valence_band_eV": 0.79, "below_conduction_band_eV": 3.64}, {"charges": "0/-1", "above_valence_band_eV": 2.19, "below_conduction_band_eV": 2.24}]}, "ground_state": {"method": "r²SCAN", "program": "our DFT code", "energy_above_hull_meV_per_atom": 0, "magnetic_order_without_4f_moments": "none"}, "notes_on_the_results": {"notes": ["Charges from +2 to −2 were calculated, in a supercell of 104 atoms whose images lie 11.5 Å apart. There, at one mean-value k-point, away from Γ, VASP relaxed 28 defect structures with PBEsol, and then, with r²SCAN, the best at each charge that the defect held. A relaxation stops, often at its first step in the second functional, once it is predicted to gain under 4 meV more in the first or 8 meV in the second, and that gain is counted. One that runs out of steps may have up to 50 meV left. The size correction (after Kumagai and Oba) uses a static permittivity of 14.0 to 18.9 by axis. Of two sites it is on the one that is lowest at a charge of +2, by 0.09 eV in PBEsol. Its other charges were started only there, and on another site its levels may differ.", "VASP then ran HSE06 on five of the defect's structures and on the perfect cell, with the atoms held. Those are the states that were stable in r²SCAN or might become so, with any other spin that lay lowest in PBEsol but that neither of the two could hold, and the hybrid hasn't tested any other charge. The valence-band top is the perfect cell's highest level, moved by r²SCAN's step from its k-point to the true top, and the gap of 4.4 eV is HSE06's by our DFT code. The 4f electrons of Ho are held in the core, so any band edge, level or trapping that they would bring is left out.", "As the Fermi level rises through the gap, the defect's charge goes from +2 to +1, then 0, then −1. (+2/+1) lies 0.10 eV above the valence-band top and 4.32 eV below the conduction-band bottom. (+1/0) lies 0.79 eV above the valence-band top and 3.64 eV below the conduction-band bottom. (0/−1) lies 2.19 eV above the valence-band top and 2.24 eV below the conduction-band bottom.", "Counting from the valence-band top, the study from r²SCAN's energies, in the same gap, has (+2/+1) at 0.69 eV; (+1/0) at 1.26 eV; (0/−1) at 2.36 eV.", "At a charge of +2, it has 5 N at 1.84 to 2.67 Å, where Ho had 6 N at 2.32 to 2.58 Å (of which 1 N is now 3.38 Å away), and lies 0.6 Å off the site. At a charge of +1, with one unpaired electron and 86% of the atoms' spin on one V, it has 5 N at 1.93 to 2.41 Å, where Ho had 6 N at 2.32 to 2.58 Å (of which 1 N is now 3.23 Å away), and lies 0.4 Å off the site. At a charge of 0, with two unpaired electrons and 94% of the atoms' spin on one V, it has 6 N at 2.09 to 2.50 Å, where Ho had 6 N at 2.32 to 2.58 Å. At a charge of −1, with three unpaired electrons and 96% of the atoms' spin on one V, it has 6 N at 2.24 to 2.52 Å, where Ho had 6 N at 2.32 to 2.58 Å.", "In HSE06 some of the charge is in a band at a charge of −2, so that state is left out.", "Where V has a partly filled d or f shell, its levels are less sure, since its structures and spins come from semilocal functionals, and a hybrid too can misplace such a shell. That near the valence-band top, and at so high a charge, (+2/+1) may not lie in the gap at all, given the error of the correction for the cell's size.", "HSE06 often makes so wide a gap too narrow, by a few tenths of an eV or, in the widest, by over 2 eV, so levels may lie further from one edge or both than is given, and one just inside the true gap may be missed."]}, "run_times": {"this_property": ["Our DFT code, r²SCAN single point (52 atoms, 16 k-points): 12 s on 16 vCPUs (Intel Xeon).", "Our DFT code, HSE06 single point with band energies (52 atoms, 8 k-points, bands at 2 k-points): 5.1 min on 16 vCPUs (Intel Xeon).", "Our DFT code, r²SCAN single point with band energies (52 atoms, 45 k-points, bands at 4 k-points): 22 s on 16 vCPUs (Intel Xeon).", "Our DFT code, r²SCAN DFPT Γ-point phonons, permittivity and Born charges with their ground state (52 atoms, 16 k-points, 72-point k-mesh for the field's response in a reduced basis): 91 min on 16 vCPUs (Intel Xeon).", "pydefect, finite-size charge corrections, 30 runs: 1 to 4 s each on 4 vCPUs, summing to 62 s.", "Its runs, timed or not, include those on the perfect crystal, and the semilocal search for the defect's structures."]}}